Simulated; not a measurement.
{"formula": "Fe", "space_group": "Fm-3m", "property": "surface energy and work function", "of": {"face": "(1 0 0)", "termination": "Fe, with Fe at 1.82 Å beneath it as cut"}, "method": {"name": "r²SCAN on a slab", "program": "dft", "known_error": "In our r²SCAN tests on four faces of Fe and Ni, work functions were 0.25 to 1.0 eV too low, and Fe's mean surface energy matched measurement; other magnets' are untested."}, "notes": ["The slab was started in the crystal's magnetic order, and no other was tried at the face.", "The surface stress is rough: in our test on one face of a metal, it went from 0.8 to 1.9 N/m with the mesh and the thickness.", "The moments are sizes, for each element's outermost atoms, however deep those lie. Each is within a sphere whose radius is about 0.4 of its atom's shortest bond, so a change in that bond at the face changes the value by that alone.", "The cut breaks 60.1 Fe–Fe (2.58 Å) bonds per nm², for the two new faces together.", "The slab is bare and stoichiometric. A learned potential (PET-OMat) chose its cut and starting positions, from which r²SCAN relaxed it. A reconstruction may have been missed, and no other thickness was tried.", "The remaining notes are on the crystal's structure and ground state.", "A real form can lie above another if it is made at high pressure or temperature. DFT can also misrank two forms, as r²SCAN puts rutile above anatase, and hcp Co above bcc.", "r²SCAN can give a metal moments that are too large, or that the real one lacks, and can choose the wrong order."], "caution": "The crystal's structure or ground state is in some doubt; see the notes after the results.", "values": {"surface_energy_J_per_m2": 2.35, "work_function_eV": 4.55, "tensile_surface_stress_averaged_over_directions_N_per_m": 2.3, "outer_atoms_move_out_from_slab_middle_A": {"Fe": -0.04}, "moment_within_spheres_of_topmost_atoms_μB": {"Fe": 3.11}, "their_moment_within_spheres_in_the_crystal_μB": {"Fe": 2.93}}, "measured": ["Measured on Fe (γ, Fm-3m): mean surface energy 2.1 J/m² (polycrystal).", "Measured on Fe (γ, Fm-3m): mean surface energy 2.15 J/m² (high temperature, near melting point).", "Measured on Fe (γ, Fm-3m): mean surface energy 2.15 J/m² (high temperature, printed temperature unit doubtful).", "Measured on Fe (γ, Fm-3m): work function 4.68 eV (flagged relatively uncertain, photoemission).", "Measured on Fe (γ, Fm-3m): work function 4.31 eV (thermionic)."], "structure": {"cell": {"a": 3.649}, "sites": [["Fe", "4a", 0, 0, 0]], "relaxed_in": "r²SCAN", "starting_structure": "a measured one from the Crystallography Open Database", "slab": {"atoms": 9, "thickness_A": 16.4, "surface_cell": {"a": 2.58, "b": 2.58, "gamma": 90.0}}}, "ground_state": {"method": "r²SCAN", "program": "dft", "energy_above_hull_meV_per_atom": 102, "magnetic_order": "ferromagnetic"}, "notes_on_the_results": {"notes": ["The remaining notes are on the crystal's structure and ground state.", "Another structure of this formula, a measured one (COD 9006587) in space group Im-3m, lies 102 meV per atom below the crystal."]}, "run_times": {"this_property": ["The learned potential PET-OMat, first guess at the structure, which DFT may not use (1 atom): 12 s on 4 vCPUs (AMD EPYC).", "The learned potential PET-OMat, screening and relaxations of candidate slabs, 3 runs (at most 96 atoms): from 13 s (1 face) to 31 s (7 faces) on 16 vCPUs, summing to 59 s.", "r²SCAN relaxation in a fixed cell (7 atoms, 196 k-points, spin-polarised, cell with vacuum, 4 steps): 54 s on 4 vCPUs (Intel Xeon Platinum 8488C).", "r²SCAN relaxation in a fixed cell, 2 runs (spin-polarised, cell with vacuum): 55 s (9 atoms, 196 k-points, 5 steps) and 97 s (12 atoms, 140 k-points, 4 steps) on 16 vCPUs (AMD EPYC).", "r²SCAN single point, 5 runs (spin-polarised): from 30 s (7 atoms, 441 k-points, cell with vacuum) to 2.7 min (1 atom, 16,065 k-points) on 4 vCPUs, summing to 6.4 min.", "r²SCAN single point (12 atoms, 315 k-points, spin-polarised, cell with vacuum): 59 s on 16 vCPUs (AMD EPYC).", "Together these used 1.7 vCPU-hours.", "These runs were for 3 cuts of its faces together."]}}